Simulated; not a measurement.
{"formula": "KGdTeSe", "space_group": "R3m", "property": "Mössbauer parameters", "of": {"nucleus": "155Gd"}, "method": {"name": "r²SCAN+rVV10", "program": "dft", "known_error": "In our tests its isomer shifts missed 17 measured ones by 0.02 mm/s on average, of a range of 0.7."}, "notes": ["The parameters are for atoms at rest. Velocities are for the γ ray of 86.5 keV. The coupling is eQVzz, for the ground level's tabulated quadrupole moment Q of +1270 mb (Stone, IAEA, INDC(NDS)-0833, 2021).", "The isomer shift is against a source in SmPd₃, from the density at the nucleus by a straight line that is fitted to the measured shifts of 17 sites. Thirteen of those sites are in closely related silicides, and none is in an oxide. In our tests on three metals, Vzz was 0.4 to 1.6 times the measured one.", "Spin–orbit coupling is left out, which can move the gradients at and beside Gd and Te. In our tests it moved some heavy elements' by next to nothing, and Bi's in Bi₂Se₃ by over half.", "The gradients are those of the magnetic state, whose order, uneven filling of the orbitals or slight distortion can give a site a gradient or an asymmetry that the structure's symmetry forbids.", "The remaining notes are on the crystal's structure and ground state.", "The gap in r²SCAN+rVV10 is typically 20 to 30% too narrow, by our tests.", "With spin–orbit coupling a gap in r²SCAN+rVV10 is usually too narrow, so it needn't be nearer the real one than the gap without.", "r²SCAN+rVV10 can choose the wrong magnetic order, or give one to a crystal that really has none."], "structure": {"cell": {"a": 4.352, "c": 23.537}, "sites": [["K", "3a", 0, 0, 0], ["Gd", "3a", 0, 0, 0.4893], ["Te", "3a", 0, 0, 0.233], ["Se", "3a", 0, 0, 0.7588]], "relaxed_in": "r²SCAN+rVV10", "starting_structure": "a calculated one from the Open Quantum Materials Database"}, "values": {"sites": {"Gd": {"isomer_shift_mm_per_s": 0.53, "quadrupole_coupling_mm_per_s": 0.95, "Vzz_1e21_V_per_m2": 2.15, "asymmetry": 0.02, "Vzz_axis": "along c"}}}, "ground_state": {"method": "r²SCAN+rVV10", "program": "dft", "energy_above_hull_meV_per_atom": 13, "magnetic_order": "antiferromagnetic"}, "notes_on_the_results": {"notes": ["No hyperfine field is given, since in our tests at Eu and Gd its contact part was 3 to 8 times the whole measured field."]}, "run_times": {"this_property": ["r²SCAN+rVV10 single point with electric field gradients (8 atoms, 196 k-points, spin-polarised): 52 s on 16 vCPUs (Intel Xeon)."]}}